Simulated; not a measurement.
{"formula": "Rb2Zn2O3", "space_group": "C2/m", "property": "band gap", "method": {"name": "HSE06, without phonons or spin–orbit coupling, but for the values that name the coupling", "program": "dft", "known_error": "In our tests on 31 oxides and halides of Zn, Cd, Ga, In, Ge, Sn or Sb, HSE06's gap was nearly always narrower than the measured one, by 0.55 eV on average."}, "caution": "The crystal's structure or ground state is in some doubt; see the notes after the results.", "structure": {"cell": {"a": 11.262, "b": 3.441, "c": 7.134, "beta": 123.92}, "sites": [["Rb", "4i", 0.4325, 0, 0.6532], ["Zn", "4i", 0.1907, 0, 0.0758], ["O", "2a", 0, 0, 0], ["O", "4i", 0.2009, 0, 0.7911]], "relaxed_in": "r²SCAN", "starting_structure": "a calculated one from the Alexandria database"}, "values": {"band_gap_eV": 3.07, "gap_type": "direct", "valence_top_at": "Γ", "conduction_bottom_at": "Γ", "least_direct_gap_eV": 3.07, "band_gap_with_spin_orbit_eV": 3.07}, "ground_state": {"method": "r²SCAN", "program": "dft", "energy_above_hull_meV_per_atom": 12, "band_gap_eV": 2.01, "magnetic_order": "none"}, "notes_on_the_results": {"notes": ["Spin–orbit coupling doesn't change the gap in r²SCAN on this structure, and so is taken not to change HSE06's.", "The remaining notes are on the crystal's structure and ground state.", "Learned potentials relaxed some other structures of this formula and put them higher, and DFT didn't calculate them, so one may still be lower."]}, "run_times": {"this_property": ["HSE06 single point with band energies (7 atoms, 108 k-points, bands at 3 k-points): 16 s on 16 vCPUs (Intel Xeon).", "r²SCAN+SOC single point with band energies (7 atoms, 80 k-points, with a search for the band edges over many further k-points): 10 s on 16 vCPUs (Intel Xeon).", "Together these used 6.9 vCPU-minutes.", "Of these, the runs added for a study of the band edges with spin–orbit coupling (methods run: r²SCAN+SOC) used 2.7 vCPU-minutes.", "A calculation may also rest on runs that weren't added for it."]}}